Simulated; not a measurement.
{"formula": "LiTl4AcO8", "space_group": "R3m", "property": "band gap", "method": {"name": "HSE06, without phonons or spin–orbit coupling, but for the values that name the coupling", "program": "dft", "known_error": "In our tests on 27 semiconductors to which it gave under 1 eV, HSE06 missed the measured gap by 0.2 eV on average."}, "notes": ["The change that spin–orbit coupling makes to the gap is from HSE06 made self-consistent with it.", "Coordinates of k are in the reciprocal axes of the conventional cell."], "caution": "The crystal's structure or ground state is in some doubt; see the notes after the results.", "structure": {"cell": {"a": 6.933, "c": 15.844}, "sites": [["Li", "3a", 0, 0, 0], ["Tl", "3a", 0, 0, 0.3947], ["Tl", "9b", 0.162, 0.838, 0.8505], ["Ac", "3a", 0, 0, 0.6196], ["O", "3a", 0, 0, 0.2604], ["O", "3a", 0, 0, 0.7719], ["O", "9b", 0.1682, 0.8318, 0.1215], ["O", "9b", 0.1947, 0.8053, 0.6001]], "relaxed_in": "r²SCAN", "starting_structure": "a calculated one from the Alexandria database"}, "values": {"band_gap_eV": 0.38, "gap_type": "indirect", "valence_top_at": "zone-boundary point k = (0.5, 0, 0.5)", "conduction_bottom_at": "Γ", "least_direct_gap_eV": 0.5, "least_direct_gap_at": "Γ", "band_gap_with_spin_orbit_eV": 0.35, "least_direct_gap_with_spin_orbit_eV": 0.49}, "ground_state": {"method": "r²SCAN", "program": "dft", "energy_above_hull_meV_per_atom": 91, "band_gap_eV": 0.0, "band_gap_with_spin_orbit_eV": 0.0, "magnetic_order": "none"}, "notes_on_the_results": {"notes": ["The remaining notes are on the crystal's structure and ground state.", "The ground state's bands, in r²SCAN, touch or overlap only slightly, and that functional can close a real gap.", "Spin–orbit coupling takes the ground state's density of states at the Fermi level from 0.06 to 0.01 per eV per atom."]}, "run_times": {"this_property": ["HSE06 single point with band energies, 2 runs (14 atoms, 4×4×4 k-mesh): 73 s (bands at 2 k-points) and 98 s (bands at 3 k-points) on 16 vCPUs (Intel Xeon).", "HSE06+SOC single point with band energies, 2 runs (14 atoms, 4×4×4 k-mesh): 41 min (bands at 2 k-points) and 50 min (bands at 3 k-points) on 32 vCPUs (Intel Xeon).", "Together these used 49 vCPU-hours."]}}